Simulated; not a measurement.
{"formula": "Ba3Sr2Al5Sn", "space_group": "P-6m2", "property": "orbital make-up of the electronic states", "method": {"name": "r²SCAN, with Löwdin's projections of the states", "program": "our DFT code", "known_error": "In our tests on 61 crystals, our DFT code and VASP agreed within 0.05 eV on a centre and 1 point on a share nine times in ten, but another choice of orbitals often changes a share by 10 to 60% of itself, and typically moves a centre by 0.1 eV, or by 0.3 for an early metal's d and 0.7 for a metal's p."}, "notes": ["Our DFT code projects the states on free atoms' orbitals, made orthogonal by Löwdin's method, and our own script averages over energy, so counts and shares are approximate.", "A shell's centre is the mean energy of the middle 80% of its filled states, over all its element's atoms, and its marks are the means around their 10% and 90% points. Its count includes its share of the bonds, so a formally empty shell has one too.", "Energies are from the Fermi level, and states are counted down to −17 eV. A shell may have gaps between its marks, so its centre is a mean and needn't be a level. Weight in a distant band can pull a mark far out, and the centre too.", "Densities of states are of both spins, and are converged to about 5%, except beside narrow peaks and in dips. Those at the Fermi level are averaged over about 0.1 eV, so beside a steep edge they take in its tail.", "The rest of the states lies in shells that aren't named, such as most elements' outer s, or in no orbital, as between the atoms. Most metals' empty p shells aren't projected on, so their neighbours' counts and shares take in part of that weight.", "The empty d shells of Ba and Sr are projected on for the shares, and not for the counts.", "The d shells of Ba and Sr are wide enough to take in part of the neighbours' states, so their weight at the Fermi level can be too high.", "These states are calculated without spin–orbit coupling, which would split Ba 5p and Sn 5p."], "values": {"filled_shells": {"Ba 5p": {"electrons_per_atom": 5.9, "centre_eV": -13.61, "lower_mark_eV": -13.8, "upper_mark_eV": -13.1}, "Al 3p": {"electrons_per_atom": 2.6, "centre_eV": -2.12, "lower_mark_eV": -6.4, "upper_mark_eV": -0.4}, "Sn 5s": {"electrons_per_atom": 1.7, "centre_eV": -6.31, "lower_mark_eV": -6.5, "upper_mark_eV": -5.8}, "Sn 5p": {"electrons_per_atom": 4.1, "centre_eV": -0.93, "lower_mark_eV": -1.7, "upper_mark_eV": -0.4}}, "states_at_the_fermi_level_per_eV_per_atom": 0.41, "mean_states_per_eV_per_atom_in_ranges_from_the_fermi_level": {"−1.5 to 0 eV": 0.79, "−0.3 to 0 eV": 0.64, "0 to 0.3 eV": 0.26, "0 to 1.5 eV": 0.43}, "shares_at_the_fermi_level_percent": {"Al 3p": 43, "Ba 5d": 29, "Sr 4d": 11, "Sn 5p": 10, "the rest": 8}, "states_at_the_fermi_level_per_eV_per_atom_of_its_element": {"Ba 5d": 0.43, "Sr 4d": 0.24, "Al 3p": 0.39, "Sn 5s": 0.005, "Sn 5p": 0.44}}, "structure": {"cell": {"a": 6.005, "c": 11.06}, "sites": [["Ba", "1a", 0, 0, 0], ["Ba", "2h", "1/3", "2/3", 0.3274], ["Sr", "2i", "2/3", "1/3", 0.1986], ["Al", "2g", 0, 0, 0.3194], ["Al", "3k", 0.8231, 0.1769, 0.5], ["Sn", "1c", "1/3", "2/3", 0]], "relaxed_in": "r²SCAN", "starting_structure": "a calculated one from the Open Quantum Materials Database"}, "ground_state": {"method": "r²SCAN", "program": "our DFT code", "energy_above_hull_meV_per_atom": 45, "magnetic_order": "none"}, "notes_on_the_results": {"notes": ["Within 1.5 eV of the Fermi level the density of states, per eV and atom and averaged over about 0.1 eV, is highest (1.03) at −1.40 eV. It stays above half of that from −1.53 to −0.08 eV, which reaches beyond those 1.5 eV. Within 1.5 eV of the Fermi level it is lowest (0.11) at +0.40 eV."]}, "run_times": {"this_property": ["Our DFT code, r²SCAN single point with density of states, 2 runs (11 atoms, 196 k-points, 1,014-point k-mesh for the density of states): 16 to 17 s each on 16 vCPUs (AMD EPYC).", "Of these, the runs added for the analysis of the shells (methods run: r²SCAN) used 4.5 vCPU-minutes.", "Of these, the runs added for the analysis of the Fermi level (methods run: r²SCAN) used 4.3 vCPU-minutes.", "A calculation may also rest on runs that weren't added for it."]}}